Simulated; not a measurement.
{"material": "Cu(111) on WB(110) (α-MoB structure)", "family": "metal films on borides", "design": {"metal": "Cu(111)", "substrate": "WB(110)"}, "interface": "Cu(111) on WB(110) (α-MoB structure)", "metal_structure": "fcc", "model": "A clean film on a clean face, at 0 K. It is strained to a common cell with at least six of its atoms to a layer, and never to a smaller one or a multiple of that, even where the two lattices match, so it usually meets the face at many different sites. The work of adhesion is the work to part them, or twice the metal's surface energy if that is less. The contact angle follows from it by the Young–Dupré equation.", "method": "r²SCAN+rVV10 with PAW at 450 eV, in the DFT code. The learned potential PET-MAD searched for the face's reconstruction and the film's placing, and DFT relaxed the lowest that it found, with the ceramic's lower half held and the film's outer layers rigid. There is no dipole correction. Each material's crystal and surface energy, and an insulator's band edges, were calculated once beforehand, and aren't among this design's timed runs.", "check_against_measurements": {"summary": "The work of adhesion was compared with published wetting, mostly read at second hand (Samsonov 1973, Passerone 2006 and 2007, and others). Nearly all is of liquid drops, whose works were divided by 0.78, the median ratio of the liquids' measured tensions to the calculated surface energies. On 18 pairs, changes were 1.21 J/m² off, against 1.36 for predicting none. All 18 were calculated to wet fully, though 13 were measured at over 90°, perhaps on oxidised faces. Each value is then twice the metal's surface energy, whatever the substrate. With one disputed pair, Cu on TiB₂, the method is no better than predicting no change. The height is unchecked. Those pairs are all on TiB₂, ZrB₂ and HfB₂, so the other borides are unchecked, as are films of Sb, Bi and compounds.", "properties": {"work of adhesion": {"bar": "missed, with an error in a change of 1.21 J/m² where at most 0.45 was allowed, and 55% of signs right where 80% were needed", "least_change_taken_as_resolved": "1.3 J/m²"}}}, "work_of_adhesion_J_per_m2": 3.52, "work_to_part_J_per_m2": 3.52, "work_to_part_before_sides_relax_J_per_m2": 4.43, "work_to_part_by_PET_MAD_J_per_m2": 2.93, "given_back_as_sides_relax_J_per_m2": {"film": 0.58, "ceramic": 0.33}, "contact_angle_degrees": 26, "metal_surface_energy_J_per_m2": 1.85, "ceramic_surface_energy_mean_of_both_faces_J_per_m2": 2.87, "first_layer_above_highest_ceramic_atom_angstrom": 1.59, "first_layer_to_nearest_ceramic_atom": {"Cu–W": {"least_angstrom": 2.53, "mean_angstrom": 2.64, "film_atoms": 7, "film_atoms_near_the_least": 7, "near_means_within_angstrom": 0.35}, "Cu–B": {"least_angstrom": 2.16, "mean_angstrom": 2.28, "film_atoms": 7, "film_atoms_near_the_least": 6, "near_means_within_angstrom": 0.35}}, "in_the_top_angstrom_of_a_cell_of_the_bare_face": "4 B and 2 W", "area_angstrom2": 37.3, "film_principal_strains": [0.0129, -0.0429], "angle_as_laid_between_film_shortest_in_plane_bond_and_face_shortest_repeat_degrees": 28.6, "k_mesh": [6, 3, 1], "crystals": ["WB is indexed in I41/amd, with a = 3.124 Å, c = 16.869 Å, as DFT relaxed it. It started from the Crystallography Open Database's entry 9008954, which PET-MAD relaxed first."], "structure_relaxed_by_PET_MAD": {"cell_angstrom": [[-1.119, 4.273, 0.0], [-8.719, 0.0, 0.0], [0.0, 0.0, 26.877]], "elements": ["W", "W", "B", "B", "W", "W", "B", "B", "W", "W", "B", "B", "W", "W", "B", "B", "W", "W", "B", "B", "W", "W", "B", "B", "W", "W", "B", "B", "W", "W", "B", "B", "Cu", "Cu", "Cu", "Cu", "Cu", "Cu", "Cu", "Cu", "Cu", "Cu", "Cu", "Cu", "Cu", "Cu", "Cu", "Cu", "Cu", "Cu", "Cu", "Cu", "Cu", "Cu", "Cu", "Cu", "Cu", "Cu", "Cu", "Cu"], "positions_angstrom": [[-8.173, 1.287, 5.686], [-1.662, 2.989, 5.686], [-1.749, 0.703, 5.5], [-8.086, 3.572, 5.501], [-5.532, 0.845, 6.635], [-4.306, 3.43, 6.636], [-3.267, 1.396, 6.113], [-6.564, 2.88, 6.105], [-8.734, 3.405, 7.755], [-1.105, 0.868, 7.755], [-2.363, 2.806, 7.761], [-7.475, 1.467, 7.761], [-6.064, 2.978, 8.805], [-3.774, 1.295, 8.805], [-3.668, 3.606, 8.805], [-6.17, 0.668, 8.805], [-8.142, 1.285, 9.958], [-1.697, 2.987, 9.962], [-1.805, 0.675, 9.971], [-8.034, 3.599, 9.966], [-5.499, 0.863, 10.996], [-4.343, 3.412, 11.0], [-3.096, 1.47, 11.009], [-6.742, 2.805, 11.001], [-8.67, 3.42, 12.156], [-1.16, 0.848, 12.166], [-2.355, 2.824, 12.246], [-7.495, 1.44, 12.242], [-6.055, 3.009, 13.105], [-3.808, 1.258, 13.108], [-3.701, 3.55, 13.303], [-6.156, 0.715, 13.3], [-10.241, 2.998, 14.236], [-9.342, 5.525, 14.265], [-7.87, 3.598, 15.057], [-12.356, 2.483, 15.339], [-11.735, 4.918, 14.944], [-15.834, 5.971, 15.31], [-14.094, 4.211, 15.357], [-10.157, 4.186, 16.644], [-8.491, 2.34, 17.082], [-7.938, 4.825, 17.285], [-12.509, 3.779, 17.32], [-11.925, 6.134, 17.177], [-14.918, 3.073, 17.302], [-14.309, 5.571, 17.333], [-10.603, 5.662, 19.321], [-8.878, 3.831, 19.321], [-7.153, 2.0, 19.321], [-12.934, 5.052, 19.321], [-11.209, 3.221, 19.321], [-15.265, 4.442, 19.321], [-13.54, 2.61, 19.321], [-9.857, 2.814, 21.377], [-9.251, 5.256, 21.377], [-7.526, 3.424, 21.377], [-12.188, 2.203, 21.377], [-11.582, 4.645, 21.377], [-15.638, 5.866, 21.377], [-13.913, 4.035, 21.377]]}, "structure_relaxed_by_DFT": {"cell_angstrom": [[-1.119, 4.273, 0.0], [-8.719, 0.0, 0.0], [0.0, 0.0, 26.877]], "elements": ["W", "W", "B", "B", "W", "W", "B", "B", "W", "W", "B", "B", "W", "W", "B", "B", "W", "W", "B", "B", "W", "W", "B", "B", "W", "W", "B", "B", "W", "W", "B", "B", "Cu", "Cu", "Cu", "Cu", "Cu", "Cu", "Cu", "Cu", "Cu", "Cu", "Cu", "Cu", "Cu", "Cu", "Cu", "Cu", "Cu", "Cu", "Cu", "Cu", "Cu", "Cu", "Cu", "Cu", "Cu", "Cu", "Cu", "Cu"], "positions_angstrom": [[-8.173, 1.287, 5.686], [-1.662, 2.989, 5.686], [-1.749, 0.703, 5.5], [-8.086, 3.572, 5.501], [-5.532, 0.845, 6.635], [-4.306, 3.43, 6.636], [-3.267, 1.396, 6.113], [-6.564, 2.88, 6.105], [-8.734, 3.405, 7.755], [-1.105, 0.868, 7.755], [-2.363, 2.806, 7.761], [-7.475, 1.467, 7.761], [-6.064, 2.978, 8.805], [-3.774, 1.295, 8.805], [-3.668, 3.606, 8.805], [-6.17, 0.668, 8.805], [-8.152, 1.283, 9.958], [-1.687, 2.988, 9.958], [-1.797, 0.68, 9.96], [-8.04, 3.593, 9.955], [-5.499, 0.864, 10.988], [-4.343, 3.413, 10.994], [-3.102, 1.473, 10.991], [-6.734, 2.802, 10.984], [-8.664, 3.441, 12.138], [-1.168, 0.827, 12.146], [-2.351, 2.815, 12.242], [-7.501, 1.448, 12.252], [-6.039, 3.011, 13.092], [-3.823, 1.256, 13.096], [-3.681, 3.556, 13.312], [-6.173, 0.705, 13.302], [-10.235, 2.994, 14.228], [-9.372, 5.529, 14.286], [-7.881, 3.603, 14.996], [-12.368, 2.49, 15.294], [-11.739, 4.923, 14.911], [-15.831, 5.959, 15.262], [-14.094, 4.209, 15.327], [-10.15, 4.182, 16.594], [-8.488, 2.328, 17.032], [-7.933, 4.816, 17.232], [-12.504, 3.776, 17.271], [-11.927, 6.137, 17.132], [-14.917, 3.066, 17.247], [-14.306, 5.569, 17.281], [-10.591, 5.668, 19.26], [-8.866, 3.836, 19.26], [-7.141, 2.005, 19.26], [-12.922, 5.057, 19.26], [-11.197, 3.226, 19.26], [-15.254, 4.447, 19.26], [-13.528, 2.615, 19.26], [-9.845, 2.819, 21.316], [-9.239, 5.26, 21.316], [-7.514, 3.429, 21.316], [-12.176, 2.208, 21.316], [-11.57, 4.65, 21.316], [-15.627, 5.871, 21.316], [-13.902, 4.04, 21.316]]}, "run_times": ["search of a film's placings with PET-MAD (60 atoms): 83 s on 16 vCPUs (AMD EPYC).", "r²SCAN+rVV10 relaxation of a slab, 5 runs (28 to 60 atoms): 34 to 516 s each on 16 vCPUs (AMD EPYC, Intel Xeon)."]}